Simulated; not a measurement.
{"formula": "Y2Pd4GaAl3", "space_group": "P-4m2", "property": "plasma frequency and Fermi velocity", "method": {"name": "r²SCAN", "program": "The DFT code and BoltzTraP2 26.3.1", "known_error": "In our tests on 28 metals, its plasma frequencies missed the measured ones by 13% in the median and were mostly too high, most of all in the magnets Fe and FeSn, at 1.7 and 2.6 times the measured."}, "notes": ["BoltzTraP2 interpolated the bands from 288 irreducible k-points. The sums over the Fermi surface are at 300 K, without spin–orbit coupling. The plasma frequency is Drude's, unscreened. All electrons are taken to have one mean free path λ, which isn't calculated. Correlations that make electrons heavier are left out."], "values": {"plasma_frequency_eV": 5.13, "rms_fermi_velocity_1e5_m_per_s": 5.66, "resistivity_times_mean_free_path_1e-16_ohm_m2": 11.0, "lowest_plasma_frequency_eV": 3.86, "highest_plasma_frequency_eV": 5.67, "resistivity_times_mean_free_path_along_best_axis_1e-16_ohm_m2": 8.97, "resistivity_times_mean_free_path_along_worst_axis_1e-16_ohm_m2": 20.6}, "structure": {"cell": {"a": 4.266, "c": 10.088}, "sites": [["Y", "2g", 0, 0.5, 0.2511], ["Pd", "1a", 0, 0, 0], ["Pd", "1b", 0.5, 0.5, 0], ["Pd", "2g", 0, 0.5, 0.6334], ["Ga", "1c", 0.5, 0.5, 0.5], ["Al", "1d", 0, 0, 0.5], ["Al", "2g", 0, 0.5, 0.8734]], "relaxed_in": "r²SCAN", "starting_structure": "a calculated one from the Alexandria database"}, "ground_state": {"method": "r²SCAN", "program": "dft", "energy_above_hull_meV_per_atom": 57, "magnetic_order": "none"}, "notes_on_the_results": {"notes": ["The plasma frequency is 5.67 eV in the ab plane and 3.86 along c, with a root mean square of 5.13. On their own k-mesh, these sums have 0.58 states per eV and atom at the Fermi level.", "The resistivity times λ is 8.97 × 10⁻¹⁶ Ω m² in the ab plane and 20.6 along c, with a harmonic mean of 11.0."]}, "run_times": {"this_property": ["r²SCAN single point with band energies (10 atoms, 256 k-points, bands at 50 k-points): 29 s on 4 vCPUs (AMD EPYC).", "r²SCAN single point with band energies, 4 runs (10 atoms, 256 k-points): from 11 s (bands at 126 k-points) to 29 s (bands at 320 k-points) on 16 vCPUs (AMD EPYC), summing to 81 s.", "BoltzTraP2, band interpolation and Boltzmann transport, 3 runs (10 atoms, 10 bands): from 6 s (50 irreducible k-points) to 8 s (288 irreducible k-points) on 4 vCPUs (AMD EPYC), summing to 20 s.", "Together these used 25 vCPU-minutes."]}}